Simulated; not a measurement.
{"formula": "TiCu4Al", "space_group": "Cmmm", "property": "electric field gradients and quadrupole couplings", "method": {"name": "r²SCAN", "program": "dft", "known_error": "In our tests on 74 crystals, 83 quadrupole couplings of various elements lay typically 10% from the measured ones, and within 25% four times in five, though small ones can be far off."}, "notes": ["The gradients are for atoms at rest. Vzz is the tensor's principal value of largest size. A coupling is the size of eQVzz/h, for the isotope's tabulated quadrupole moment Q (Stone, IAEA, INDC(NDS)-0833, 2021). A site's number counts its element's sites in the structure's order."], "caution": "Some of these results are doubtful; see the notes after them.", "structure": {"cell": {"a": 4.314, "b": 8.172, "c": 4.307}, "sites": [["Ti", "2a", 0, 0, 0], ["Cu", "4i", 0, 0.3311, 0], ["Cu", "4j", 0, 0.1742, 0.5], ["Al", "2c", 0.5, 0, 0.5]], "relaxed_in": "r²SCAN", "starting_structure": "a calculated one from the Alexandria database"}, "values": {"sites": {"Ti": {"Vzz_1e21_V_per_m2": -1.54, "asymmetry": 0.28, "isotope": "49Ti", "quadrupole_coupling_size_MHz": 9.17, "highest_NQR_line_MHz": 1.95}, "Cu1": {"Vzz_1e21_V_per_m2": 0.95, "asymmetry": 0.4, "Vzz_axis": "along a", "isotope": "63Cu", "quadrupole_coupling_size_MHz": 5.04, "highest_NQR_line_MHz": 2.58}, "Cu2": {"Vzz_1e21_V_per_m2": -0.93, "asymmetry": 0.27, "Vzz_axis": "along a", "isotope": "63Cu", "quadrupole_coupling_size_MHz": 4.96, "highest_NQR_line_MHz": 2.51}, "Al": {"Vzz_1e21_V_per_m2": 0.89, "asymmetry": 0.46, "isotope": "27Al", "quadrupole_coupling_size_MHz": 3.15, "highest_NQR_line_MHz": 0.911}}}, "ground_state": {"method": "r²SCAN", "program": "dft", "energy_above_hull_meV_per_atom": 4, "magnetic_order": "none"}, "notes_on_the_results": {"notes": ["By Löwdin's projections, Cu1's d orbitals hold 9.69 electrons, and dxy + dx²−y² − (dxz + dyz)/2 − dz² is +0.01, with z along the axis of Vzz; Cu2's d orbitals hold 9.71 electrons, and dxy + dx²−y² − (dxz + dyz)/2 − dz² is −0.03, with z along the axis of Vzz. These counts move charge from anions to cations, so they compare only between sites with like neighbours, and to about 0.03 electron. A positive imbalance makes Vzz more positive, but uneven p orbitals, which aren't counted, often outweigh it.", "At Ti and Al, a coarser mesh of k-points may change the gradient by up to a quarter, or by 0.04 × 10²¹ V/m² where it is small."]}, "run_times": {"this_property": ["r²SCAN single point with electric field gradients (6 atoms, 5,096 k-points): 13 s on 16 vCPUs (AMD EPYC).", "r²SCAN single point with electric field gradients (6 atoms, 2,430 k-points): 31 s on 4 vCPUs (AMD EPYC).", "r²SCAN single point (6 atoms, 1,152 k-points): 24 s on 4 vCPUs (AMD EPYC).", "Together these used 7.1 vCPU-minutes."]}}